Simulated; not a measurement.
{"formula": "NaCaRuCl6", "space_group": "P-31c", "property": "magnetic ground state among collinear orders", "method": {"name": "r²SCAN+rVV10", "program": "dft", "known_error": "On insulators without a U in our tests, it told rightly whether a magnet has a net moment or is an antiferromagnet in 124 of 135, missed measured ordered moments by 0.4 μB on average, and gave an order to 9 of 22 that really have none. Its competing phases and elements may have used any of our builds. Put on one zero, their energies agreed within 0.13 meV per atom in nine of ten, but about one magnetic run in fifty ended in another state."}, "notes": ["The moments are spins alone, and a site's is that within a sphere whose radius is about 0.4 of its atom's shortest bond. That holds only a third to three quarters of a 4d or 5d ion's spin.", "Without a U, the gap in r²SCAN+rVV10 of a compound with moments on an open d shell can be several times too narrow."], "caution": "Some of these results are doubtful; see the notes after them.", "structure": {"cell": {"a": 6.584, "c": 11.617}, "sites": [["Na", "2b", 0, 0, 0], ["Ca", "2c", "1/3", "2/3", 0.25], ["Ru", "2d", "2/3", "1/3", 0.25], ["Cl", "12i", 0.039, 0.3727, 0.631]], "relaxed_in": "r²SCAN+rVV10", "starting_structure": "a calculated one from the Alexandria database"}, "values": {"magnetic_order": "antiferromagnetic", "kind_of_order_is_decided_in_this_method": false, "net_moment_μB_per_formula_unit": 0.0, "site_moments_μB": {"Ru": [0.73, -0.73]}, "list_of_orders": [{"order": "the ground state's order (spins opposed in 2/3 of the Ru–Ru pairs at 6.58 Å and 2/3 at 6.94 Å)", "energy_meV_per_magnetic_atom": -0.5}, {"order": "spins opposed in 2/3 of the Ru–Ru pairs at 6.58 Å and half at 6.94 Å", "energy_meV_per_magnetic_atom": -0.5}, {"order": "spins opposed in 2/3 of the Ru–Ru pairs at 6.58 Å and 1/3 at 6.94 Å", "energy_meV_per_magnetic_atom": -0.5}, {"order": "spins opposed in none of the Ru–Ru pairs at 6.58 Å and all at 6.94 Å", "energy_meV_per_magnetic_atom": -0.1}, {"order": "parallel spins", "energy_meV_per_magnetic_atom": 0}]}, "ground_state": {"method": "r²SCAN+rVV10", "program": "dft", "energy_above_hull_meV_per_atom": 35}, "notes_on_the_results": {"notes": ["By their coarse meshes of k-points, the list's energies can be several meV off.", "The lowest orders that were compared lie within 1 meV per magnetic atom of each other, so in this method the crystal would order only below about 10 K, if at all, unless other pairs of spins couple more strongly.", "The magnetic order is undecided, since the lowest states are too close to rank with confidence. One of them has a net moment of 1.0 μB per formula unit, and the values are for another. Spins are opposed in 2/3 of the Ru–Ru pairs at 6.58 Å and in 2/3 at 6.94 Å. The spins form alternating (110) layers, 3.3 Å apart. With its spins parallel, the net moment is 1.00 μB per formula unit, which counts the spin outside the spheres too.", "This is the lowest state found from seven collinear starts. The list's distances and energies, per Ru, are from rougher runs with fewer k-points, on the structure relaxed from parallel spins. With the full k-points, and relaxed only where that promised a gain, this state lies 0.5 meV per Ru below parallel spins. Relaxing this order promised next to no gain, so its structure is the one to which the parallel start relaxed. The gap depends on the order: in r²SCAN+rVV10 and on the same k-points, another state, with a net moment of 1.0 μB per formula unit, has a gap that is 0.17 eV narrower. The list leaves out further states, from 0.0 up.", "The ground state leaves out spin–orbit coupling, which is strong on Ru, and can change or remove the moments, and with them the order and any gap."]}}